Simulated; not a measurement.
{"formula": "Ni3P", "space_group": "I-4", "property": "relaxed structure and ground state", "method": {"name": "PBE0", "program": "dft", "in_general": "The crystal is relaxed with density functional theory in a plane-wave PAW code, using PBE0, a hybrid functional with a quarter of exact exchange, with spin. DFT starts from a learned potential's guess (PET-MAD or PET-OMat) where that lies near the starting structure, and from the starting structure too where the guess goes far. A few collinear magnetic orders are tried wherever a moment survives, and the relaxation keeps the starting symmetry unless such an order lowers it. All this is at 0 K, for perfectly ordered crystals, without zero-point energy, spin–orbit coupling, a Hubbard U or long-range dispersion forces. Here r²SCAN relaxes each crystal first and searches its magnetic orders. PBE0 then relaxes it again on a coarser k-mesh, and its energy is corrected to the usual mesh by the change that r²SCAN shows between the two. In HSE06, where we tested it, that leaves an error of about 2 meV per atom in an insulator, and up to 20 in a metal. Where both functionals give a crystal no moments and a gap of over 0.15 eV, and r²SCAN shows that the coarser mesh displaces its structure, that is corrected in the same way.", "caveats": ["Elemental Ni's magnetic order and energy are in doubt, since its d orbitals have several states. In our tests in HSE06, a ferromagnet of lower symmetry lay 0.05 eV per atom below the cubic one that was compared."]}, "notes": ["PBE0 began from r²SCAN's result, and ran on a coarser k-mesh. Its energy is corrected to the usual mesh by the change that r²SCAN shows between the two, which in a metal leaves it uncertain by 5 to 20 meV per atom.", "Elemental Ni's magnetic order and energy are in doubt, since its d orbitals have several states. In our tests in HSE06, a ferromagnet of lower symmetry lay 0.05 eV per atom below the cubic one that was compared."], "values": {"volume_Å3_per_atom": 10.53, "density_g_per_cm3": 8.16, "formation_energy_eV_per_atom": -0.451, "band_gap_eV": 0.0, "magnetic_order": "none"}, "structure": {"cell": {"a": 8.837, "c": 4.315}, "sites": [["Ni", "8g", 0.0318, 0.1338, 0.23], ["Ni", "8g", 0.0776, 0.6128, 0.0062], ["Ni", "8g", 0.1693, 0.7194, 0.4941], ["P", "8g", 0.0468, 0.2162, 0.73]], "relaxed_in": "PBE0", "starting_structure": "a measured one from the Crystallography Open Database", "before_relaxation": {"space_group": "I-4", "cell": {"a": 8.95, "c": 4.385}, "sites": [["Ni", "8g", 0.031, 0.1349, 0.222], ["Ni", "8g", 0.0783, 0.6132, 0.002], ["Ni", "8g", 0.1677, 0.7201, 0.5], ["P", "8g", 0.0458, 0.2131, 0.73]]}}, "measured": ["Measured at an unlisted temperature: a = 8.950 Å and c = 4.385 Å (Skála and Drábek, Mineralogical Magazine, 2003; COD 9011823). The relaxed volume is 4.1% smaller. In the measured cell, the relaxed fractional coordinates put every atom within 0.04 Å of its measured place."], "notes_on_the_results": {"notes": ["Relaxed Ni₃P: space group I-4, 16 atoms in the primitive cell, 10.53 Å³ per atom, 8.16 g/cm³", "Neighbours: Ni1 has 4 P (2 at 2.28, 1 at 2.29 and 1 at 2.33 Å) and 7 Ni at 2.43 to 2.63 Å. Ni2 has 2 P at 2.17 and 2.22 Å and 11 Ni at 2.42 to 2.80 Å. Ni3 has 3 P (1 at 2.18, 1 at 2.24 and 1 at 2.32 Å) and 10 Ni at 2.44 to 2.79 Å. P has 9 Ni at 2.17 to 2.33 Å.", "Formation energy: −0.451 eV per atom, from fcc Ni (space group Fm-3m, antiferromagnetic in the lowest state that our search found in PBE0, unlike the real metal) and black P (space group Cmce; measured enthalpies start from red P or else from white P, which lies higher).", "Magnetism: no moments. No lower state with moments came from a search in r²SCAN, or from a start with high spins in PBE0.", "r²SCAN had relaxed the crystal to 10.63 Å³ per atom.", "Band gap (PBE0): none, so it is a metal."]}, "run_times": {"this_calculation": ["r²SCAN single point, 10 runs (16 atoms): from 14 s (81 k-points) to 3.5 min (648 k-points) on 4 vCPUs, summing to 10 min.", "r²SCAN single point, 3 runs: from 15 s (16 atoms, 648 k-points) to 97 s (32 atoms, 96 k-points, spin-polarised, light settings) on 16 vCPUs, summing to 2.3 min.", "r²SCAN single point (32 atoms, 96 k-points, spin-polarised, light settings): 5 s on one H100 GPU.", "r²SCAN relaxation (16 atoms, 320 k-points, 5 steps): 30 s on 16 vCPUs (AMD EPYC).", "PBE0 single point (16 atoms, 81 k-points): 3.1 min on 16 vCPUs (Intel Xeon).", "PBE0 single point, 2 runs (16 atoms, 81 k-points, spin-polarised): 3.9 to 7.5 min each on 32 vCPUs.", "PBE0 relaxation (16 atoms, 81 k-points, 6 steps): 16 min on 16 vCPUs (Intel Xeon).", "Together these used 13 vCPU-hours and 5 s of an H100."]}}